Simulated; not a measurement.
{"formula": "NiRhAs", "space_group": "Pnma", "property": "orbital make-up of the electronic states", "method": {"name": "r²SCAN, with Löwdin's projections of the states", "program": "our DFT code", "known_error": "In our tests on 61 crystals, our DFT code and VASP agreed within 0.05 eV on a centre and 1 point on a share nine times in ten, but another choice of orbitals often changes a share by 10 to 60% of itself, and typically moves a centre by 0.1 eV, or by 0.3 for an early metal's d and 0.7 for a metal's p."}, "notes": ["Our DFT code projects the states on free atoms' orbitals, made orthogonal by Löwdin's method, and our own script averages over energy, so counts and shares are approximate.", "A shell's centre is the mean energy of the middle 80% of its filled states, over all its element's atoms, and its marks are the means around their 10% and 90% points. Its count includes its share of the bonds, so a formally empty shell has one too.", "Energies are from the Fermi level, and states are counted down to −12 eV, or −17 for As 4s and As 4p. A shell may have gaps between its marks, so its centre is a mean and needn't be a level. Weight in a distant band can pull a mark far out, and the centre too.", "Densities of states are of both spins, and are converged to about 5%, except beside narrow peaks and in dips. Those at the Fermi level are averaged over about 0.1 eV, so beside a steep edge they take in its tail.", "The rest of the states lies in shells that aren't named, such as most elements' outer s, or in no orbital, as between the atoms. Most metals' empty p shells aren't projected on, so their neighbours' counts and shares take in part of that weight."], "caution": "The crystal's structure or ground state is in some doubt; see the notes after the results.", "values": {"filled_shells": {"Ni 3d": {"electrons_per_atom": 8.9, "centre_eV": -2.3, "lower_mark_eV": -4.4, "upper_mark_eV": -0.9}, "Rh 4d": {"electrons_per_atom": 8.3, "centre_eV": -2.71, "lower_mark_eV": -5.5, "upper_mark_eV": -0.9}, "As 4s": {"electrons_per_atom": 1.6, "centre_eV": -13.03, "lower_mark_eV": -13.8, "upper_mark_eV": -8.7}, "As 4p": {"electrons_per_atom": 3.6, "centre_eV": -5.62, "lower_mark_eV": -7.4, "upper_mark_eV": -2.6}}, "states_at_the_fermi_level_per_eV_per_atom": 0.26, "mean_states_per_eV_per_atom_in_ranges_from_the_fermi_level": {"−1.5 to 0 eV": 0.98, "−0.3 to 0 eV": 0.32, "0 to 0.3 eV": 0.21, "0 to 1.5 eV": 0.47}, "shares_at_the_fermi_level_percent": {"Rh 4d": 40, "Ni 3d": 29, "As 4p": 21, "As 4s": 4, "the rest": 6}, "states_at_the_fermi_level_per_eV_per_atom_of_its_element": {"Ni 3d": 0.23, "Rh 4d": 0.32, "As 4s": 0.03, "As 4p": 0.17}}, "structure": {"cell": {"a": 6.134, "b": 3.641, "c": 7.01}, "sites": [["Ni", "4c", 0.1307, 0.25, 0.0635], ["Rh", "4c", 0.0405, 0.25, 0.6634], ["As", "4c", 0.2566, 0.25, 0.37]], "relaxed_in": "r²SCAN", "starting_structure": "a calculated one from the Alexandria database"}, "ground_state": {"method": "r²SCAN", "program": "our DFT code", "energy_above_hull_meV_per_atom": 32, "magnetic_order": "none"}, "notes_on_the_results": {"notes": ["Within 1.5 eV of the Fermi level the density of states, per eV and atom and averaged over about 0.1 eV, is highest (1.98) at −1.10 eV. It stays above half of that from −1.28 to −0.68 eV. Within 1.5 eV of the Fermi level it is lowest (0.18) at +0.25 eV.", "The remaining notes are on the crystal's structure and ground state.", "The crystal lies 32 meV per atom above another structure of this formula, a measured one (COD 9015763) in space group P4/nmm."]}, "run_times": {"this_property": ["Our DFT code, r²SCAN single point with density of states (12 atoms, 300 k-points, 1,980-point k-mesh for the density of states): 20 s on 16 vCPUs (AMD EPYC)."]}}